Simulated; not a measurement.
{"formula": "Y2HfO5", "space_group": "Pnma", "property": "orbital make-up of the electronic states", "method": {"name": "r²SCAN, with Löwdin's projections of the states", "program": "our DFT code", "known_error": "In our tests on 61 crystals, our DFT code and VASP agreed within 0.05 eV on a centre and 1 point on a share nine times in ten, but another choice of orbitals often changes a share by 10 to 60% of itself, and typically moves a centre by 0.1 eV, or by 0.3 for an early metal's d and 0.7 for a metal's p."}, "notes": ["Our DFT code projects the states on free atoms' orbitals, made orthogonal by Löwdin's method, and our own script averages over energy, so counts and shares are approximate.", "A shell's centre is the mean energy of the middle 80% of its filled states, over all its element's atoms, and its marks are the means around their 10% and 90% points. Its count includes its share of the bonds, so a formally empty shell has one too.", "What a shell has below the lowest energy that is counted, as in the 2s bands of N, O and F, is left out, so its count can be short.", "Energies are from the valence-band top, and states are counted down to −12 eV. A shell may have gaps between its marks, so its centre is a mean and needn't be a level. Weight in a distant band can pull a mark far out, and the centre too.", "The shares of the highest filled and the lowest empty state are means over any states that are degenerate with them. Those within 0.3 eV can differ, since a flatter band nearby can outweigh that state.", "The d shell of Y is wide enough to take in part of the neighbours' states, so its weight in the filled states can be too high.", "These states are calculated without spin–orbit coupling, which would split Hf 5d.", "The remaining notes are on the crystal's structure and ground state.", "The gap in r²SCAN is typically 20 to 30% too narrow, by our tests."], "caution": "Some of these results are doubtful; see the notes after them.", "structure": {"cell": {"a": 10.605, "b": 3.724, "c": 11.491}, "sites": [["Y", "4c", 0.1281, 0.25, 0.2265], ["Y", "4c", 0.1301, 0.25, 0.5609], ["Hf", "4c", 0.1625, 0.25, 0.8904], ["O", "4c", 0.2347, 0.25, 0.0543], ["O", "4c", 0.2436, 0.25, 0.7332], ["O", "4c", 0.2627, 0.25, 0.392], ["O", "4c", 0.4848, 0.25, 0.6496], ["O", "4c", 0.5001, 0.25, 0.1055]], "relaxed_in": "r²SCAN", "starting_structure": "a calculated one from the Materials Project"}, "values": {"filled_shells": {"Y 4d": {"electrons_per_atom": 1.1, "centre_eV": -2.11, "lower_mark_eV": -3.5, "upper_mark_eV": -0.7}, "Hf 5d": {"electrons_per_atom": 1.8, "centre_eV": -2.91, "lower_mark_eV": -3.9, "upper_mark_eV": -1.3}, "O 2p": {"electrons_per_atom": 4.9, "centre_eV": -1.67, "lower_mark_eV": -3.5, "upper_mark_eV": -0.3}}, "shares_within_0.3_eV_of_the_valence_band_top_percent": {"O 2p": 94, "Y 4d": 3, "Hf 5d": 1, "the rest": 3}, "shares_within_0.3_eV_of_the_conduction_band_bottom_percent": {"Y 4d": 8, "O 2p": 7, "Hf 5d": 6, "the rest": 79}, "shares_of_the_highest_filled_state_percent": {"O 2p": 95, "Y 4d": 3, "the rest": 2}, "shares_of_the_lowest_empty_state_percent": {"Y 4d": 6, "Hf 5d": 4, "O 2p": 4, "the rest": 86}}, "ground_state": {"method": "r²SCAN", "program": "our DFT code", "energy_above_hull_meV_per_atom": 72, "magnetic_order": "none"}, "notes_on_the_results": {"notes": ["The rest of the states lies in shells that aren't named, such as most elements' outer s, or in no orbital, as between the atoms. At the conduction-band bottom it is so large that the named shells are a poor description. Most metals' empty p shells aren't projected on, so their neighbours' counts and shares take in part of that weight.", "The remaining notes are on the crystal's structure and ground state.", "Another structure of this formula, one from the Materials Project in space group Pnma too but with its atoms arranged differently, lies 40 meV per atom below the crystal."]}, "run_times": {"this_property": ["Our DFT code, r²SCAN single point with density of states (32 atoms, 63 k-points, 450-point k-mesh for the density of states): 69 s on 16 vCPUs (AMD EPYC)."]}}